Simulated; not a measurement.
{"formula": "SrMg2Al", "space_group": "Cmcm", "property": "electric field gradients and quadrupole couplings", "method": {"name": "r²SCAN", "program": "dft", "known_error": "In our tests on 74 crystals, 83 quadrupole couplings of various elements lay typically 10% from the measured ones, and within 25% four times in five, though small ones can be far off."}, "notes": ["The gradients are for atoms at rest. Vzz is the tensor's principal value of largest size. A coupling is the size of eQVzz/h, for the isotope's tabulated quadrupole moment Q (Stone, IAEA, INDC(NDS)-0833, 2021)."], "caution": "Some of these results are doubtful; see the notes after them.", "values": {"sites": {"Sr": {"Vzz_1e21_V_per_m2": 4.67, "asymmetry": 0.68, "isotope": "87Sr", "quadrupole_coupling_size_MHz": 34.4, "highest_NQR_line_MHz": 5.52}, "Mg": {"Vzz_1e21_V_per_m2": 0.57, "asymmetry": 0.29, "isotope": "25Mg", "quadrupole_coupling_size_MHz": 2.74, "highest_NQR_line_MHz": 0.808}, "Al": {"Vzz_1e21_V_per_m2": 0.84, "asymmetry": 0.52, "Vzz_axis": "along c", "isotope": "27Al", "quadrupole_coupling_size_MHz": 2.97, "highest_NQR_line_MHz": 0.849}}}, "structure": {"cell": {"a": 4.732, "b": 11.712, "c": 7.943}, "sites": [["Sr", "4c", 0, 0.0693, 0.25], ["Mg", "8f", 0, 0.3529, 0.0581], ["Al", "4c", 0, 0.7841, 0.25]], "relaxed_in": "r²SCAN", "starting_structure": "a calculated one from the Alexandria database"}, "ground_state": {"method": "r²SCAN", "program": "dft", "energy_above_hull_meV_per_atom": 25, "magnetic_order": "none"}, "notes_on_the_results": {"notes": ["By Löwdin's projections, Al's p orbital along the axis of Vzz holds 1.09 electrons, and the two across it 1.15 each on average. These counts move charge from anions to cations, so they compare only between sites with like neighbours, and to about 0.03 electron. In our tests an imbalance of under 0.2 electron followed the gradient poorly.", "At Sr and Mg, a coarser mesh of k-points may change the gradient by up to a quarter, or by 0.04 × 10²¹ V/m² where it is small."]}, "run_times": {"this_property": ["r²SCAN single point with electric field gradients, 2 runs (8 atoms): 9 s (864 k-points) and 13 s (1,764 k-points) on 16 vCPUs (AMD EPYC).", "r²SCAN single point (8 atoms, 480 k-points): 22 s on 4 vCPUs (AMD EPYC).", "Together these used 7.3 vCPU-minutes."]}}